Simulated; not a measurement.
{"formula": "Sr2Zn2O2TeSe", "space_group": "P3m1", "property": "spin–orbit splittings at the band edges", "method": {"name": "r²SCAN with spin–orbit coupling", "program": "dft", "known_error": "In our tests on 11 semiconductors with no atom heavier than tellurium, r²SCAN's split-off energies were typically 5% under the measured ones (in Carrier and Wei, arXiv:cond-mat/0403409), while its gaps are usually too narrow, and its spin splittings have had only one test against measurement (Sakano et al., arXiv:1205.3005)."}, "notes": ["The bands, and so the gap, were made self-consistent with spin–orbit coupling, with no atom moved.", "The remaining notes are on the crystal's structure and ground state.", "The gap of an oxide of Zn, Cd, In or tetravalent Sn in r²SCAN is often half the real one.", "With spin–orbit coupling a gap in r²SCAN is usually too narrow, so it needn't be nearer the real one than the gap without."], "structure": {"cell": {"a": 4.108, "c": 12.067}, "sites": [["Sr", "1a", 0, 0, 0], ["Sr", "1b", "1/3", "2/3", 0.4803], ["Zn", "1c", "2/3", "1/3", 0.2718], ["Zn", "1c", "2/3", "1/3", 0.7916], ["O", "1c", "2/3", "1/3", 0.4283], ["O", "1c", "2/3", "1/3", 0.9483], ["Te", "1a", 0, 0, 0.6977], ["Se", "1b", "1/3", "2/3", 0.198]], "relaxed_in": "r²SCAN", "starting_structure": "a calculated one from the Open Quantum Materials Database"}, "values": {"r²SCAN_gap_without_the_coupling_eV": 1.49, "r²SCAN_gap_with_the_coupling_eV": 1.23, "valence_top_at": "Γ", "conduction_bottom_at": "Γ", "valence_spin_splitting_meV": 0, "valence_spin_splitting_coefficient_α_eV_Å": "under 0.05", "conduction_spin_splitting_meV": 0, "conduction_spin_splitting_coefficient_α_eV_Å": 0.11}, "ground_state": {"method": "r²SCAN", "program": "dft", "energy_above_hull_meV_per_atom": 13, "magnetic_order": "none"}, "notes_on_the_results": {"notes": ["Without the coupling, neither edge is a threefold level that lies clear of the other bands, so no split-off energy is given.", "Spins at the valence edge: the band's two branches lie within 1 meV of each other. Near Γ they have no splitting that is linear in k, or one with a coefficient under 0.05 eV Å.", "Spins at the conduction edge: the band's two branches lie within 1 meV of each other. Near Γ they part by 2αk, with a linear coefficient α of 0.11 eV Å across [0 0 1] and next to nothing along it. The spins circle round the point at right angles to k, in Rashba's pattern. Their component along any one axis makes up at most 50% of their squared length, with each direction of k weighted by its splitting squared. Rashba's pattern makes up 100% of the spins' squared length, with the same weights."]}, "run_times": {"this_property": ["r²SCAN+SOC single point with band energies (8 atoms, 72 k-points, with a search for the band edges over many further k-points): 21 s on 16 vCPUs (AMD EPYC)."]}}